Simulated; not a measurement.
{"formula": "Ca2LaNbO6", "space_group": "P2_1/c", "property": "band gap under pressure", "method": {"name": "r²SCAN, from cells of slightly less and more volume with the shape and atoms relaxed, at 0 K", "program": "dft", "known_error": "In our tests of r²SCAN on nine mostly stiff crystals without moments, the gap's dE/d ln V was on average 1.0 eV from the measured one and its dE/dP 7 meV per GPa, though a soft crystal's error per GPa can be many times that."}, "notes": ["The remaining notes are on the crystal's structure and ground state.", "The crystal lies 68 meV per atom above another structure of this formula, one built by analogy with a form of Ca₂NdNbO₆, in space group Pc.", "In a wide-gap oxide of Ti, V, Nb, Ta, Mo or W, the gap in r²SCAN is typically 0 to 15% below the measured edge of absorption, by our tests."], "values": {"gap_slope_with_pressure_meV_per_GPa": 13.5, "gap_slope_with_log_volume_eV": -1.79, "least_direct_gap_slope_with_log_volume_eV": -1.1, "hydrostatic_bulk_modulus_GPa": 132}, "structure": {"cell": {"a": 5.643, "b": 5.998, "c": 10.029, "beta": 124.75}, "sites": [["Ca", "4e", 0.244, 0.0496, 0.7332], ["La", "2a", 0, 0, 0], ["Nb", "2d", 0.5, 0, 0.5], ["O", "4e", 0.1541, 0.0779, 0.2774], ["O", "4e", 0.2485, 0.6658, 0.0441], ["O", "4e", 0.4243, 0.2243, 0.087]], "relaxed_in": "r²SCAN", "starting_structure": "a calculated one from the Open Quantum Materials Database"}, "ground_state": {"method": "r²SCAN", "program": "dft", "energy_above_hull_meV_per_atom": 68, "band_gap_eV": 3.81, "magnetic_order": "none"}, "notes_on_the_results": {"notes": ["With 2% less and more volume (steps of 0.02 in ln V), and the shape and atoms relaxed, the pressure changes by +2.75 and −2.53 GPa, which is a bulk modulus of 132 GPa. Each 1% of volume changes a by 0.32%, b by 0.27% and c by 0.37%, and the angles too.", "The r²SCAN gap changes by +34 meV when squeezed and by −37 meV when stretched, so dE/d ln V is −1.79 eV and dE/dP is 13.5 meV per GPa.", "The least direct gap changes by +21 meV when squeezed and by −23 meV when stretched, so its dE/d ln V is −1.10 eV and its dE/dP is 8.4 meV per GPa."]}, "run_times": {"this_property": ["r²SCAN relaxation in a fixed cell, 9 runs (20 atoms, 140 k-points): from 5 s (1 step) to 30 s (4 steps) on 16 vCPUs, summing to 2.6 min.", "r²SCAN single point with band energies, 3 runs (20 atoms, 36 k-points, bands at 56 k-points): 5 to 15 s each on 16 vCPUs, summing to 33 s.", "Together these used 50 vCPU-minutes."]}}